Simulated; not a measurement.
{"step": "Ru(cyclo[C(CHCH3)CHCHCHCH])(dmpd)* → Ru(dmpd)* + cyclo[C(CHCH3)CHCHCHCH]*", "abbreviations": {"dmpd": "2,4-dimethylpentadienyl, C7H11"}, "face": "Ru(0001)", "about": "Part of a network of reactions for the thermal atomic layer deposition of Ru on itself. The slab was cut from the crystal at rev-vdW-DF2's lattice (a = 2.711, c = 4.276 Å), and is 6.4 Å thick, with its lowest 50% of atoms held. In rev-vdW-DF2's tests of this slab with Cl, CO and an adatom, a finer k-mesh than the energies' moved an energy of adsorption by up to 0.01 eV (0.5%), a wider cell (where the site was the same) by 0.01 eV (0.6%), and more held layers by 0.07 eV (3.3%), where the percentages are of those energies' mean size.", "method": "Plane-wave PAW DFT in our DFT code. rev-vdW-DF2 made the structures and vibrations, from starts that learned potentials proposed, and r²SCAN+rVV10, optB88-vdW and RPBE are single points on those structures. optB88-vdW is close kin to rev-vdW-DF2, so their agreement shows little, and RPBE has no dispersion, so it binds large fragments too weakly. A star marks what is adsorbed. Each fragment is alone in its cell on a clean face, where a film that grows is crowded and rough. Energies are electronic, with no zero-point energy unless they say so. The slab is Ru100, with its lowest 50 atoms held, in a cell of 1.59 nm² by 25 Å, with a dipole correction. Its k-mesh is 2×2 shifted for structures and 3×3 shifted for energies, which are extrapolated from a Gaussian smearing of 0.2 eV. Each energy had a search for lower electronic states. rev-vdW-DF2's also tested for a magnet, and the other methods have spin only where it found one. Wavenumbers are with the slab held still, so by the reduced mass the stretch of a bond to one of its atoms is too low, by up to about half where that atom is much the lighter. Reactants and products are each at their lowest found, and apart, from runs that aren't among those timed here. Atoms count as bonded within 1.22 times the sum of their covalent radii plus 0.1 Å, and hollows of different stacking aren't told apart.", "search": "The learned potential PET-MAD began 32 scans, and refined the lowest, which it also tried at 24 other places. Another learned potential climbed from 32 copies of the lowest tops. A second search began from a low pose of Ru(cyclo[C(CHCH3)CHCHCHCH])(dmpd)* that DFT had relaxed. DFT tried 5 of the lowest paths, and a lower one may exist. Moves between sites and conformers are taken to be faster than the step. One calculator jumped between all these structures, which is the likely cause of any warning on its trajectory's energy.", "known_errors": ["Against 15 barriers of small molecules on Ru, Rh, Ir and NiAl, derived from measurements (three are those of functionals that match molecular beams, one of them RPBE), the mean absolute error was 0.41 eV (46% of the mean size) in rev-vdW-DF2, 0.50 (55%) in r²SCAN+rVV10, 0.35 (39%) in optB88-vdW and 0.16 (18%) in RPBE. On average rev-vdW-DF2 put the 7 from the gas 0.56 eV (77%) too low, the 5 splittings on the surface 0.29 eV (31%) too low and the 3 recombinations 0.28 eV (22%) too high. In rev-vdW-DF2, 29 differences between them of over 0.2 eV (0.87 on average) were 58% off, and 86% had the right sign. So rev-vdW-DF2 missed our pass mark (0.2 eV and 25%, with differences under 50% off and 85% right in sign). RPBE met it. Trends between faces are barely tested. No measured case had a halogen, a precursor or a large ligand, or was on Mo or a silicide.", "In all 26 whole reactions that were checked against tabulated enthalpies (of metal halides, carbonyls and RuO₄), all four methods put the way from the gaseous precursor to the film too far uphill, by a mean 1.6 to 1.9 eV a molecule (47% to 57% of the mean size). Their spread doesn't show this error, and how it's shared among the steps is unknown.", "A random 162 steps were searched again on PET-MAD alone, about three times as hard and from another seed. In rev-vdW-DF2 its top was over 0.1 eV lower (about 14% of a typical barrier) in 24, and that much higher in 11. Only 10 of the lower ones were converged saddles that lead to the products, and those were at most 0.5 eV lower.", "As a test of the program alone, VASP made r²SCAN+rVV10 single points on the same structures for 1099 steps of smaller fragments without spin. Its barriers differed from our DFT code's by a mean 0.004 eV (0.6% of their mean size), and by at most 0.03."], "outcome": "The top is a saddle that was converged on DFT's forces, with a negative curvature along its mode. DFT relaxations from its two sides gave the structures before and after it. Those could stop at 0.05 eV/Å, so either may be a shelf and no true minimum.", "top_above_the_reactants_eV": {"r²SCAN+rVV10": 0.69, "optB88-vdW": 0.59, "RPBE": 0.44}, "reaction_energy_eV": {"rev-vdW-DF2": -0.33, "r²SCAN+rVV10": -0.4, "optB88-vdW": -0.39, "RPBE": -0.68, "range": "0.35 eV, 78% of their mean size (0.07 eV without RPBE)", "signs": "agree"}, "rates": {"about": "By transition-state theory, at kT/h over the highest in free energy of the top and the two sides, with no tunnelling, diffusion or count of equivalent paths. Where two fragments meet, a constant is per site, and is to be multiplied by both coverages. The adsorbate's atoms vibrate harmonically on a rigid slab, with imaginary modes and those under 50 cm⁻¹ raised to that, which understates the entropy of what is loosely bound.", "°C": [200, 300, 400], "forward": {"rev-vdW-DF2_zero_point_change_to_the_top_eV": 0.03, "rev-vdW-DF2_prefactor_over_the_top_at_300_°C_per_s": "1.5e+13", "log10_rate_constant_per_s": {"rev-vdW-DF2": [5.7, 7.1, 8.0], "r²SCAN+rVV10": [5.4, 6.8, 7.8], "optB88-vdW": [6.5, 7.7, 8.5], "RPBE": [8.1, 9.0, 9.7], "range": [2.7, 2.2, 1.9], "range_without_RPBE": [1.1, 0.9, 0.7]}}, "backward": {"rev-vdW-DF2_zero_point_change_to_the_top_eV": -0.02, "rev-vdW-DF2_prefactor_over_the_top_at_300_°C_per_s": "2.0e+12", "log10_rate_constant_per_s": {"rev-vdW-DF2": [1.9, 3.8, 5.0], "r²SCAN+rVV10": [0.9, 2.9, 4.3], "optB88-vdW": [2.1, 3.9, 5.2], "RPBE": [0.6, 2.7, 4.1], "range": [1.5, 1.2, 1.1], "range_without_RPBE": [1.2, 1.0, 0.9]}}}, "in_rev-vdW-DF2": {"apart": {"Ru(cyclo[C(CHCH3)CHCHCHCH])(dmpd)*": "Ru to 4 Ru; C to 1 Ru (×7); C to 3 Ru; H to 1 Ru", "Ru(dmpd)*": "Ru to 4 Ru; C to 1 Ru; C to 3 Ru", "cyclo[C(CHCH3)CHCHCHCH]*": "C to 1 Ru (×5)"}, "along_the_path": {"before": {"eV_against_the_top_on_the_structures_mesh": -0.67, "parting_Ru1–C31_Å": 2.22, "bonded": "Ru to 4 Ru; C to 1 Ru (×7); C to 3 Ru; H to 1 Ru"}, "top": {"eV_against_the_top_on_the_structures_mesh": 0.0, "parting_Ru1–C31_Å": 2.87, "bonded": "Ru to 3 Ru; C to 1 Ru (×6); C to 2 Ru; H to 1 Ru"}, "after": {"eV_against_the_top_on_the_structures_mesh": -0.34, "parting_Ru1–C31_Å": 3.68, "bonded": "Ru to 4 Ru; C to 1 Ru (×6); C to 3 Ru; H to 1 Ru (×2)"}}, "at_the_top": {"bonds_to_the_slab_Å": {"Ru1–Ru(s)": [2.4, 2.47, 2.7], "C12–Ru(s)": [2.27], "C13–Ru(s)": [2.19, 2.34], "H15–Ru(s)": [1.92], "C24–Ru(s)": [2.2], "C27–Ru(s)": [2.13], "C29–Ru(s)": [2.45], "C31–Ru(s)": [2.23], "C33–Ru(s)": [2.17]}, "own_bonds_Å": {"Ru1–C2": 2.18, "Ru1–C5": 2.18, "C2–C5": 1.42, "C5–C6": 1.51, "Ru1–C10": 2.29, "C5–C10": 1.45, "C10–C12": 1.52, "C12–C13": 1.45, "C13–H15": 1.15, "C12–C16": 1.52, "C20–C24": 1.51, "C24–C26": 1.45, "C26–C27": 1.46, "C27–C29": 1.46, "C29–C31": 1.44, "C26–C33": 1.46, "C31–C33": 1.49}, "bader_charge_e": -0.76, "bader_charges_e": {"Ru1": 0.27, "C2": -0.17, "C5": -0.08, "C6": 0.02, "C10": -0.15, "C12": -0.08, "C13": -0.25, "C16": 0.03, "C20": 0.02, "C24": -0.11, "C26": -0.08, "C27": -0.13, "C29": -0.12, "C31": -0.15, "C33": -0.14}, "work_function_eV": {"clean": 5.29, "with_it": 4.01}, "d_band_centre_of_the_bonded_atoms_when_clean_eV": -1.46, "largest_move_of_a_slab_atom_Å": 0.17, "wavenumbers_cm-1": "50i 57 66 90 93 111 122 129 153 166 184 189 193 217 223 230 255 265 283 317 328 359 368 389 423 432 437 449 487 547 562 575 602 627 676 718 730 743 755 755 782 820 827 840 860 871 900 926 928 951 960 968 983 995 1004 1008 1009 1015 1034 1114 1131 1144 1177 1229 1235 1263 1265 1300 1307 1320 1339 1344 1350 1356 1385 1388 1395 1417 1423 1425 1429 1434 1456 2405 2775 2862 2881 2889 2927 2935 2968 2972 2977 2983 2995 2997 3008 3022 3055 3056 3069 3095", "structure_Å": "Ru1 0.00 0.00 1.93; C2 0.38 -0.26 4.06; H3 1.46 -0.44 4.00; H4 0.05 0.46 4.81; C5 -0.54 -1.26 3.63; C6 -1.97 -1.19 4.11; H7 -2.34 -2.19 4.40; H8 -2.67 -0.79 3.36; H9 -2.03 -0.54 4.99; C10 -0.08 -2.19 2.61; H11 0.99 -2.43 2.69; C12 -0.90 -3.41 2.25; C13 -2.29 -3.28 1.85; H14 -3.04 -3.93 2.34; H15 -2.68 -2.20 1.89; C16 -0.53 -4.57 3.17; H17 -1.12 -5.47 2.95; H18 0.54 -4.81 3.08; H19 -0.71 -4.27 4.22; C20 -4.96 4.00 2.86; H21 -4.74 3.76 3.92; H22 -5.95 4.49 2.83; H23 -5.07 3.02 2.34; C24 -3.89 4.86 2.24; H25 -3.86 5.89 2.64; C26 -2.56 4.28 2.12; C27 -1.31 5.04 2.11; H28 -1.24 6.04 2.56; C29 -0.21 4.09 2.16; H30 0.79 4.36 2.53; C31 -0.74 2.75 2.22; H32 -0.27 2.02 2.89; C33 -2.23 2.86 2.13; H34 -2.86 2.14 2.65; Ru(s) 0.12 -1.90 0.02; Ru(s) -1.41 0.38 0.02; Ru(s) 1.54 0.38 0.04; Ru(s) -1.26 -4.21 0.15; Ru(s) -2.69 -1.92 0.00; Ru(s) -4.03 5.13 0.07; Ru(s) -1.28 5.16 -0.02; Ru(s) 0.06 2.75 0.13; Ru(s) -2.65 2.74 0.00"}}, "notes": ["Whatever has over nine atoms other than H is in a wider cell than the rest. Each energy is taken against its own cell's clean slab."], "doubts": ["Some of these results are doubtful; see the notes after them."], "notes_on_the_results": {"doubts": ["Ru(cyclo[C(CHCH3)CHCHCHCH])(dmpd)* has a ring that lies on the slab, and holds its Ru by only one carbon, so it's well on the way to splitting."]}, "run_times": ["a search for a fragment's poses with the learned potential PET-MAD (134 atoms): 607 s on 16 vCPUs (AMD EPYC).", "a search for a step's saddles with the learned potential PET-MAD, 2 runs (134 atoms): 1,597 to 3,134 s each on 16 vCPUs (AMD EPYC, Intel Xeon).", "rev-vdW-DF2 search for a saddle and its ends in our DFT code, with the learned potential PET-MAD choosing the steps, 2 runs (134 atoms): 1,980 to 20,196 s each on 16 vCPUs (AMD EPYC, Intel Xeon).", "rev-vdW-DF2 relaxation of a slab in our DFT code (100 atoms): 82 s on 16 vCPUs (AMD EPYC).", "rev-vdW-DF2 single point on a slab in our DFT code, with a search for lower electronic states, 3 runs (100 to 134 atoms): 47 to 1,091 s each on 16 vCPUs (AMD EPYC, Intel Xeon).", "r²SCAN+rVV10 single point on a slab in our DFT code, with a search for lower electronic states, 2 runs (100 to 134 atoms): 266 to 426 s each on 16 vCPUs (AMD EPYC).", "optB88-vdW single point on a slab in our DFT code, with a search for lower electronic states, 2 runs (100 to 134 atoms): 78 to 230 s each on 16 vCPUs (AMD EPYC, Intel Xeon).", "RPBE single point on a slab in our DFT code, with a search for lower electronic states, 2 runs (100 to 134 atoms): 54 to 260 s each on 16 vCPUs (AMD EPYC, Intel Xeon).", "searches for saddles and their ends with a learned potential, and not DFT (134 atoms): 28 s on one shared H100.", "rev-vdW-DF2 force constants of an adsorbate by finite differences in our DFT code, 6 runs (134 atoms): 1,035 to 2,733 s each on 16 vCPUs (AMD EPYC, Intel Xeon)."]}